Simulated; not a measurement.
{"formula": "Pb2ZrTiO6", "space_group": "Cm", "property": "quasiparticle band gap", "method": {"name": "G₀W₀ from r²SCAN with the DFT code's correction for the incomplete basis, without phonons or spin–orbit coupling, but for the values that name the coupling", "program": "The DFT code, with the basis correction from", "known_error": "In our tests on 28 compounds of Ti, V or Cr, G₀W₀ from r²SCAN with the basis correction and the self-energy's diagonal alone missed 9 measured band gaps by 0.3 eV on average (by 6% in the median) and by 0.9 at worst, and was too wide in 7 and too narrow in 2. It lay from 0.27 eV below to 2.61 eV above the 19 measured optical gaps, which excitons can lower, and differed from them by 32% in the median. Spin–orbit coupling was included in 24 of those tests."}, "notes": ["For the gap with spin–orbit coupling, each band edge is moved as the coupling moves it in r²SCAN.", "Excitons absorb light below this gap: by some tens of meV in a covalent semiconductor, by up to several tenths of an eV in an oxide, and by 1 to 4 eV where molecular ions or separate groups, such as NO₂⁻ or VO₄³⁻, hold them.", "Coordinates of k are in the reciprocal axes of the conventional cell."], "caution": "Some of these results are doubtful; see the notes after them.", "structure": {"cell": {"a": 5.962, "b": 5.804, "c": 7.983, "beta": 90.44}, "sites": [["Pb", "2a", 0, 0, 0], ["Pb", "2a", 0.001, 0, 0.5207], ["Zr", "2a", 0.4454, 0, 0.2727], ["Ti", "2a", 0.4693, 0, 0.7731], ["O", "2a", 0.3984, 0, 0.0136], ["O", "2a", 0.4001, 0, 0.5399], ["O", "4b", 0.1559, 0.2506, 0.7797], ["O", "4b", 0.1641, 0.2363, 0.2844]], "relaxed_in": "r²SCAN", "starting_structure": "a calculated one from the Alexandria database"}, "values": {"band_gap_eV": 4.27, "gap_type": "direct, or nearly so", "valence_top_at": "Γ", "conduction_bottom_at": "Γ", "least_direct_gap_eV": 4.27, "numerical_error_eV": 0.25, "quasiparticle_weight_at_valence_top": 0.77, "quasiparticle_weight_at_conduction_bottom": 0.78, "gap_between_the_same_states_in_r²SCAN_eV": 3.22, "gap_between_the_same_states_with_bare_exchange_eV": 11.9, "band_gap_with_spin_orbit_eV": 4.02, "gap_type_with_spin_orbit": "indirect, but nearly direct", "conduction_bottom_with_spin_orbit_at": "zone-boundary point k = (0.5, 0.5, 0)", "least_direct_gap_with_spin_orbit_eV": 4.06}, "ground_state": {"method": "r²SCAN", "program": "dft", "energy_above_hull_meV_per_atom": 29, "band_gap_eV": 3.21, "band_gap_with_spin_orbit_eV": 3.0, "magnetic_order": "none"}, "notes_on_the_results": {"notes": ["Other k-points, in another valley or along a flat band, lie so near an edge in energy that whether the gap is direct is too close to tell. Taken at face value, the conduction band is 0.03 eV higher at the zone-boundary point k = (0.5, 0.5, 0) than at Γ.", "On 48 k-points, with the screening and the empty bands cut off at 100 eV, G₀W₀'s gap is an unconverged 4.12 eV between the final edge states. Extrapolating the mesh, from 16 and 48 points, changes that by 0.00 eV. The DFT code's own correction for the incomplete basis, taken from two further runs on that finer mesh, one without it and one with it and with the program's own choice of bands and screening cutoff, changes it by +0.15 eV. The numerical error is about ±0.25 eV, mostly from the basis. The basis's share of that error isn't measured for this crystal, but is taken as 40% of the correction, and at least 0.25 eV.", "The compact d levels of Ti converge very slowly with the basis in GW, so where they form a band edge, the gap rests on the DFT code's correction for that basis, and may be off by a few tenths of an eV. Its accuracy isn't established for Ti, where the error may be larger.", "As is usual, this G₀W₀ takes only the self-energy's diagonal, and linearises the quasiparticle equation. The weights Z are from the runs without the basis correction.", "The DFT code gives the quasiparticle levels and their correction for the basis, and our own scripts extrapolate them in k-points and interpolate them onto a denser mesh of k-points.", "The remaining notes are on the crystal's structure and ground state.", "Another structure of this formula, one from the Materials Project in space group P4mm, lies 8 meV per atom below the crystal."]}, "run_times": {"this_property": ["G₀W₀@r²SCAN quasiparticle energies with their ground state (10 atoms, 16 k-points, 358 bands, 100 eV screening cutoff): 20 s on 4 vCPUs (AMD EPYC).", "G₀W₀@r²SCAN quasiparticle energies with their ground state (10 atoms, 48 k-points, 358 bands, 100 eV screening cutoff): 22 s on 16 vCPUs (AMD EPYC).", "r²SCAN single point with band energies, 2 runs (10 atoms, 64 k-points): 6 s (bands at 2 k-points) and 7 s (bands at 12 k-points) on 4 vCPUs (AMD EPYC).", "G₀W₀@r²SCAN quasiparticle energies without the basis correction, with their ground state (10 atoms, 48 k-points, 358 bands, 100 eV screening cutoff): 5.2 min on 4 vCPUs (Intel Xeon).", "G₀W₀@r²SCAN quasiparticle energies with the basis correction, with their ground state (10 atoms, 48 k-points, 255 bands, 101 eV screening cutoff): 5.0 min on 4 vCPUs (Intel Xeon).", "r²SCAN+SOC single point with band energies (10 atoms, 64 k-points, with a search for the band edges over many further k-points): 14 s on 16 vCPUs (AMD EPYC).", "Together these used 53 vCPU-minutes."]}}